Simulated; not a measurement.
{"title": "CCl₄(g) → CCl₃* + Cl*, at two bonded surface atoms (bare In and bare P) on InP(111)A-2×2", "sort": "dissociative adsorption", "process": "epitaxy on InP from the vapour, or its doping, pretreatment or contamination", "equation": "CCl₄(g) → CCl₃* + Cl*", "surface": "InP(111)A-2×2: one In vacancy in each 2×2 unit. It is clean. The site is two bonded surface atoms (In and P), which are bare. In the equation, * marks a group on the surface.", "molecules": ["carbon tetrachloride"], "series": [{"series": "dissociative adsorption, as the face changes (reaction: CCl₄(g) → CCl₃* + Cl*; crystal: InP; cover of the other sites: none)", "what_changes": "the face", "here": "(111)A-2×2, at two bonded surface atoms (bare In and bare P)"}, {"series": "dissociative adsorption, as the reaction changes (crystal: InP; face: (111)A-2×2; cover of the other sites: none; at two bonded surface atoms (bare In and bare P))", "what_changes": "the reaction", "here": "CCl₄(g) → CCl₃* + Cl*"}, {"series": "dissociative adsorption, as the crystal changes (reaction: CCl₄(g) → CCl₃* + Cl*; face: (111)A-2×2; cover of the other sites: none; site: two bonded surface atoms)", "what_changes": "the crystal", "here": "InP, at two bonded surface atoms (bare In and bare P)"}], "method": {"slab": "The slab has 8 atomic layers, and was built at the bulk's r²SCAN+rVV10 lattice constants. Its lowest two layers are held, as is the underside's ending of H on three dangling bonds in four. The top's reconstruction and cover were chosen, and weren't tested against others. For this record DFT relaxed all but the 33 held atoms of the slab's 102 (In₄₅P₄₈H₉), in a periodic cell of 14.42 by 14.42 Å at 60° (1.80 nm²) that is 30 Å high.", "dft": "Plane-wave PAW DFT in our DFT code, with a cutoff of 510 eV (around which the plane waves fade out), a 2×2 mesh of k-points shifted from Γ by 0.5 and 0.5 of a step, Gaussian smearing of 0.02 eV and a dipole correction. Each gas is one molecule in a box, at the same cutoff. Structures were converged on r²SCAN+rVV10's own forces, to 0.03 eV/Å unless a doubt says otherwise, by our optimiser, in which a learned potential only chooses the next point. Each energy is then a single point with a search for lower electronic states, magnetic ones included. The values in HSE06-D3(BJ), rev-vdW-DF2 and RPBE are such single points on r²SCAN+rVV10's structures, and not those methods' own minima or saddles. RPBE has no dispersion term, so can put a state that dispersion binds, as it does a large adsorbed molecule, far too high. The values on a finer k-mesh are single points on the same structures.", "search": "Paths were searched with the potential PET-MAD (PET-MAD-S 1.6, learned from r²SCAN without spin), with D3(BJ) added. From 2 choices of reacting atoms it relaxed 94 poses with the bonds half made, tried to climb from 1 of them to saddles, and drove the bonds from 26 other starts, and found 2 paths, repeats included. The choices were of these sorts: CCl₃ goes to the In atom and Cl to the P atom; CCl₃ goes to the P atom and Cl to the In atom. One of the lowest paths was then tried in DFT. Each saddle has a negative curvature in DFT, and was followed down on both sides. A lower path, or another reaction altogether, may exist. Any barrier between the gas and the path's start wasn't searched for in DFT.", "zero_point_terms": "They are harmonic, from the vibrations of 11 atoms at and around the reacting bonds, with all the others held. Each is for r²SCAN+rVV10's own states, and needn't suit a method whose value is between others.", "warnings": "The optimiser's points go through the program's interface for dynamics, which can warn of a trajectory's energy whenever the search jumps to an unrelated structure. A real change of electronic state at a given structure shows against its single point, and is then listed as a doubt."}, "known_errors": ["This sort of step missed our check against measurements. Against 3 measured activation energies of hydrides' and HCl's sticking on Si(001) and Ge(001), with zero-point terms added and the lowest of our mechanisms for each, r²SCAN+rVV10 was off by 0.33 eV on average (98% of their mean size), and too low in each. On the same structures the error was 0.26 eV (77%) in HSE06-D3(BJ), 0.21 eV (62%) in rev-vdW-DF2, 0.19 eV (57%) in RPBE. An apparent activation energy of sticking is only a rough measure of the saddle's energy from the gas.", "In 94 random steps of this kind, a second search with two to four times the tries found a path more than 0.1 eV lower, or one with no barrier, in 6, where barriers averaged 1.0 eV. Six slower ones hadn't ended, and neither search can find a mechanism that wasn't among its routes.", "On our structures, mostly of non-metals, VASP's single points repeated 133 of r²SCAN+rVV10's barriers to 0.008 eV on average (1% of their mean size), and 159 reaction energies to 0.012 eV (1%). A finer k-mesh moved such values by under 0.01 eV on average (under 1%), and by 0.17 eV at most.", "Energies are electronic ones, extrapolated to no smearing, with no zero-point, thermal or entropy terms and no spin–orbit coupling. They hold for this slab and coverage, and the slab's size wasn't varied for this case."], "doubts": ["Some of these results are doubtful; see the notes after them."], "reacting_bonds": {"site_and_mechanism": "CCl₃ goes to the P atom and Cl to the In atom", "bonds_to_form": ["C103–P13", "Cl104–In4"], "bonds_to_break": ["C103–Cl104"]}, "outcome": "Two saddles were found on the path.", "values": [{"quantity": "barrier", "definition": "The energy of saddle 1 less that of the adsorbed complex. It's the path's largest rise from a minimum to a later saddle. The path itself starts 0.04 eV above the latter, and no barrier between those two was calculated.", "eV": {"r²SCAN+rVV10": 0.48, "HSE06-D3(BJ)": 0.83, "rev-vdW-DF2": 0.45, "RPBE": 0.39, "r²SCAN+rVV10 on a finer k-mesh": 0.48}, "agreement": "The slab's 3 methods with dispersion span 0.38 eV, or 79% of r²SCAN+rVV10's value.", "zero_point_term_to_add_eV": {"r²SCAN+rVV10": -0.03}}, {"quantity": "saddle's energy from the gas", "definition": "The energy of saddle 1 less that of the reactants apart. It's negative where the saddle lies below the gas's level.", "eV": {"r²SCAN+rVV10": 0.0, "HSE06-D3(BJ)": 0.26, "rev-vdW-DF2": 0.05, "RPBE": 0.61, "r²SCAN+rVV10 on a finer k-mesh": 0.0}, "agreement": "The slab's 3 methods with dispersion span 0.26 eV.", "zero_point_term_to_add_eV": {"r²SCAN+rVV10": -0.02}}, {"quantity": "reverse barrier", "definition": "The energy of saddle 1 less that of the path's end. It's the largest such rise on the way back from the path's end.", "eV": {"r²SCAN+rVV10": 1.15, "HSE06-D3(BJ)": 1.49, "rev-vdW-DF2": 1.0, "RPBE": 0.6, "r²SCAN+rVV10 on a finer k-mesh": 1.15}, "agreement": "The slab's 3 methods with dispersion span 0.49 eV, or 43% of r²SCAN+rVV10's value.", "zero_point_term_to_add_eV": {"r²SCAN+rVV10": -0.03}}, {"quantity": "largest rise", "definition": "Each method's own largest rise from one state to a later one, between the reactants and the products, among the states that it calculated. In r²SCAN+rVV10 it's from the adsorbed complex to saddle 1.", "eV": {"r²SCAN+rVV10": 0.48, "HSE06-D3(BJ)": 0.83, "rev-vdW-DF2": 0.45, "RPBE": 0.61, "r²SCAN+rVV10 on a finer k-mesh": 0.48}, "agreement": "The slab's 3 methods with dispersion span 0.38 eV, or 79% of r²SCAN+rVV10's value.", "zero_point_term_to_add_eV": {"r²SCAN+rVV10": -0.03}}, {"quantity": "adsorption energy", "definition": "The energy of the adsorbed complex less that of the reactants apart. It's negative where the gas binds, before it reacts. Only places near the reacting sites were searched.", "eV": {"r²SCAN+rVV10": -0.48, "HSE06-D3(BJ)": -0.56, "rev-vdW-DF2": -0.4, "RPBE": 0.22, "r²SCAN+rVV10 on a finer k-mesh": -0.48}, "agreement": "The slab's 3 methods with dispersion agree on the sign, and span 0.16 eV, or 33% of r²SCAN+rVV10's value. RPBE, without dispersion, has the opposite sign to r²SCAN+rVV10.", "zero_point_term_to_add_eV": {"r²SCAN+rVV10": 0.01}}, {"quantity": "reaction energy", "definition": "The energy of the path's end less that of the reactants apart. It's negative where the step releases energy. The product is the minimum in which this path ends, and may not be the lowest.", "eV": {"r²SCAN+rVV10": -1.15, "HSE06-D3(BJ)": -1.22, "rev-vdW-DF2": -0.95, "RPBE": 0.01, "r²SCAN+rVV10 on a finer k-mesh": -1.15}, "agreement": "The slab's 3 methods with dispersion agree on the sign, and span 0.27 eV, or 23% of r²SCAN+rVV10's value.", "zero_point_term_to_add_eV": {"r²SCAN+rVV10": 0.01}}], "rate_constants": {"about": "log₁₀ of rates in s⁻¹ over one saddle at one site, by harmonic transition-state theory. Each takes its method's energies, and r²SCAN+rVV10's quantum vibrations of the atoms that the zero-point terms cover, with those under 50 cm⁻¹ raised to that. The spread is that of the methods with dispersion. It isn't the whole error, since tunnelling, other paths, anharmonic motion and the other atoms' entropy are left out. None is given where a barrier is too low for the theory, or from a molecule that the method binds by under 3kT. They haven't been checked against measurements, and aren't rates of growth or etching.", "tables": [{"of": "From the gas over saddle 1. It's for a free site and an ideal gas at 1 Torr, and holds while adsorbed molecules mostly desorb again. None is given where they would mostly fill the site.", "rates": [{"celsius": 400, "log10_per_second": {"r²SCAN+rVV10": 2.2, "HSE06-D3(BJ)": 0.2, "rev-vdW-DF2": 1.8, "RPBE": -2.4}, "spread_in_decades": 2.0}, {"celsius": 550, "log10_per_second": {"r²SCAN+rVV10": 2.4, "HSE06-D3(BJ)": 0.8, "rev-vdW-DF2": 2.1, "RPBE": -1.4}, "spread_in_decades": 1.6}, {"celsius": 700, "log10_per_second": {"r²SCAN+rVV10": 2.5, "HSE06-D3(BJ)": 1.1, "rev-vdW-DF2": 2.3, "RPBE": -0.7}, "spread_in_decades": 1.4}]}, {"of": "From the adsorbed complex over saddle 1. The molecule can desorb instead, so this doesn't rank gases by how readily they react.", "rates": [{"celsius": 400, "log10_per_second": {"r²SCAN+rVV10": 9.5, "HSE06-D3(BJ)": 6.9, "rev-vdW-DF2": 9.7, "RPBE": null}, "spread_in_decades": 2.8}, {"celsius": 550, "log10_per_second": {"r²SCAN+rVV10": 10.2, "HSE06-D3(BJ)": 8.0, "rev-vdW-DF2": 10.4, "RPBE": null}, "spread_in_decades": 2.4}, {"celsius": 700, "log10_per_second": {"r²SCAN+rVV10": 10.6, "HSE06-D3(BJ)": 8.8, "rev-vdW-DF2": 10.8, "RPBE": null}, "spread_in_decades": 2.0}]}, {"of": "Backwards from the path's end over saddle 1.", "rates": [{"celsius": 400, "log10_per_second": {"r²SCAN+rVV10": 4.8, "HSE06-D3(BJ)": 2.3, "rev-vdW-DF2": 5.9, "RPBE": 8.9}, "spread_in_decades": 3.6}, {"celsius": 550, "log10_per_second": {"r²SCAN+rVV10": 6.4, "HSE06-D3(BJ)": 4.3, "rev-vdW-DF2": 7.3, "RPBE": 9.7}, "spread_in_decades": 3.0}, {"celsius": 700, "log10_per_second": {"r²SCAN+rVV10": 7.4, "HSE06-D3(BJ)": 5.7, "rev-vdW-DF2": 8.2, "RPBE": 10.3}, "spread_in_decades": 2.5}]}]}, "notes": ["Where two minima follow each other on the path, the saddle between them wasn't located. They can differ in conformation or in bonding."], "states": {"about": "All of these are r²SCAN+rVV10's, unless a key names another method. An atom's number is its place in the cell, and a bonded neighbour is any atom within about 1.3 times the sum of the covalent radii, which at a saddle can be a mere contact. Energies count from the surface before the step, with any arriving gas far away. An imaginary wavenumber is from DFT's curvature along a direction that the optimiser's model gave, so its size is a lower limit. Atoms' moments are Hirshfeld's. A slab's gap and edges are those of the whole thin slab at its k-points, surface states and underside included, so they aren't the material's own. Those points omit Γ, so they can overstate even the slab's gap, and serve only to compare states. Where a molecule has no bound empty level, its LUMO is a state of its box. The dipole is the whole cell's, and is positive where its positive end is on top.", "in_order": [{"state": "the surface before the step", "is": "a minimum", "bonded_neighbours_Å": {"In4": "P13 2.50, P17 2.50, P14 2.59", "P13": "In3 2.50, In4 2.50, In25 2.60"}, "bader_charges_e": {"In4": 0.82, "P13": -0.75}, "gap_eV": {"r²SCAN+rVV10": 1.49, "HSE06-D3(BJ)": 1.88}, "band_edges_from_the_vacuum_eV": {"r²SCAN+rVV10": {"highest_filled": -4.51, "lowest_empty": -3.02}, "HSE06-D3(BJ)": {"highest_filled": -4.69, "lowest_empty": -2.81}}, "dipole_e_Å": 0.15}, {"state": "the arriving gas", "is": "a molecule of CCl₄", "lengths_Å": {"C103–Cl104": 1.77}, "bonded_neighbours_Å": {"C103": "Cl104 1.77, Cl106 1.77, Cl107 1.77, Cl105 1.77", "Cl104": "C103 1.77"}, "bader_charges_e": {"C103": 0.54, "Cl104": -0.13}, "homo_lumo_gap_eV": {"r²SCAN+rVV10": 5.31, "HSE06-D3(BJ)": 6.55}}, {"state": "the adsorbed complex", "is": "a minimum off the path, the lowest that was found with the gas whole, which may lie at another site", "energy_eV": -0.48, "lengths_Å": {"C103–Cl104": 1.78, "Cl104–In4": 3.58, "Cl106–In2": 3.66}, "bonded_neighbours_Å": {"In2": "P12 2.50, P11 2.50, P14 2.58", "In4": "P13 2.50, P17 2.50, P14 2.58", "C103": "Cl107 1.77, Cl106 1.78, Cl105 1.78, Cl104 1.78", "Cl104": "C103 1.78", "Cl106": "C103 1.78"}, "bader_charges_e": {"In2": 0.84, "In4": 0.84, "C103": 0.53, "Cl104": -0.15, "Cl106": -0.14, "sum over the atoms from the gas": -0.04}, "gap_eV": {"r²SCAN+rVV10": 1.49, "HSE06-D3(BJ)": 1.88}, "dipole_e_Å": 0.26}, {"state": "the path's start", "is": "a minimum", "energy_eV": -0.44, "lengths_Å": {"C103–P13": 4.2, "Cl104–In4": 3.09, "C103–Cl104": 1.8}}, {"state": "saddle 1", "is": "a saddle", "energy_eV": 0.0, "lengths_Å": {"C103–P13": 4.24, "Cl104–In4": 2.57, "C103–Cl104": 2.36}, "angles_deg": {"Cl104–C103–P13": 68, "C103–Cl104–In4": 113}, "imaginary_wavenumber_per_cm": 197, "bonded_neighbours_Å": {"In4": "P13 2.54, P17 2.55, P14 2.61, Cl104 2.57", "P13": "In3 2.48, In4 2.54, In25 2.56", "C103": "Cl105 1.71, Cl107 1.71, Cl106 1.71", "Cl104": "In4 2.57"}, "bader_charges_e": {"In4": 0.99, "P13": -0.75, "C103": 0.46, "Cl104": -0.48, "sum over the atoms from the gas": -0.32}, "moments_muB": {"cell": 0.0, "C103": -0.23}, "gap_eV": {"r²SCAN+rVV10": 0.02, "HSE06-D3(BJ)": 0.04}, "dipole_e_Å": 0.01}, {"state": "intermediate 1", "is": "a minimum", "energy_eV": -0.35, "lengths_Å": {"C103–P13": 4.03, "Cl104–In4": 2.41, "C103–Cl104": 3.43}, "other_bonds_since_the_reactants": "In3–Cl106 formed"}, {"state": "intermediate 2", "is": "a minimum", "energy_eV": -0.43, "lengths_Å": {"C103–P13": 3.77, "Cl104–In4": 2.41, "C103–Cl104": 4.62}}, {"state": "saddle 2", "is": "a saddle", "energy_eV": -0.27, "lengths_Å": {"C103–P13": 2.87, "Cl104–In4": 2.41, "C103–Cl104": 4.04}, "angles_deg": {"Cl104–C103–P13": 72, "C103–Cl104–In4": 75}, "imaginary_wavenumber_per_cm": 115, "bonded_neighbours_Å": {"In4": "Cl104 2.41, P17 2.55, P13 2.59, P14 2.60", "P13": "In3 2.50, In25 2.58, In4 2.59", "C103": "Cl107 1.70, Cl105 1.73, Cl106 1.75", "Cl104": "In4 2.41"}, "bader_charges_e": {"In4": 1.09, "P13": -0.68, "C103": 0.39, "Cl104": -0.66, "sum over the atoms from the gas": -0.71}, "moments_muB": {"cell": 0.0, "C103": -0.42, "P13": 0.18, "P17": 0.15}, "gap_eV": {"r²SCAN+rVV10": 0.08, "HSE06-D3(BJ)": 0.27}, "dipole_e_Å": -0.39}, {"state": "the path's end", "is": "a minimum", "energy_eV": -1.15, "lengths_Å": {"C103–P13": 1.92, "Cl104–In4": 2.41, "C103–Cl104": 3.99}, "bonded_neighbours_Å": {"In4": "Cl104 2.41, P17 2.51, P14 2.58, P13 2.65", "P13": "C103 1.92, In3 2.55, In4 2.65, In25 2.78", "C103": "Cl107 1.76, Cl105 1.78, Cl106 1.84, P13 1.92", "Cl104": "In4 2.41"}, "bader_charges_e": {"In4": 1.11, "P13": -0.18, "C103": 0.02, "Cl104": -0.65, "sum over the atoms from the gas": -1.21}, "gap_eV": {"r²SCAN+rVV10": 1.29, "HSE06-D3(BJ)": 1.8}, "dipole_e_Å": -0.48}]}, "structures": {"about": "Positions in Å of the reacting groups and the atoms that hold them, with the vacuum along +z. The slab is periodic in its plane, so two bonded atoms may be printed a cell apart. The minima and saddles are r²SCAN+rVV10's.", "the path's start": "In3 13.13 2.24 17.78; In4 9.79 4.14 17.82; P13 10.68 1.80 17.68; P14 7.20 4.16 17.60; P17 10.65 6.49 17.72; In25 10.80 2.05 15.11; C103 9.49 2.68 21.62; Cl104 9.60 4.33 20.90; Cl105 8.53 1.64 20.56; Cl106 11.13 2.02 21.77; Cl107 8.74 2.81 23.21", "saddle 1": "In3 13.12 2.25 17.80; In4 9.77 4.15 18.08; P13 10.68 1.82 17.68; P14 7.20 4.16 17.61; P17 10.65 6.51 17.71; In25 10.80 2.07 15.14; C103 9.45 2.27 21.71; Cl104 9.81 4.34 20.64; Cl105 8.58 1.36 20.55; Cl106 11.05 1.71 22.00; Cl107 8.58 2.73 23.11", "saddle 2": "In3 13.23 2.29 17.88; In4 9.66 4.25 18.36; P13 10.76 1.98 17.75; P14 7.19 4.18 17.58; P17 10.70 6.49 17.69; In25 10.77 2.03 15.17; C103 11.20 0.99 20.40; Cl104 9.34 4.56 20.73; Cl105 11.99 -0.53 20.65; Cl106 12.22 2.33 20.84; Cl107 9.60 1.05 20.99", "the path's end": "In3 13.44 2.38 17.90; In4 9.61 4.65 18.39; P13 10.90 2.39 17.90; P14 7.20 4.23 17.57; P17 10.74 6.76 17.65; In25 10.73 1.95 15.16; C103 10.82 1.71 19.70; Cl104 9.05 5.15 20.67; Cl105 11.59 0.14 20.03; Cl106 11.81 2.92 20.67; Cl107 9.18 1.68 20.34"}, "notes_on_the_results": {"doubts": ["In intermediate 1 and intermediate 2 the total moment doesn't fit the number of electrons, since levels are partly filled. That is no true spin state of one reacting site."]}, "run_times": ["relaxations with the learned potential PET-MAD and D3(BJ) (102 atoms): 43 s on 8 vCPUs (AMD EPYC).", "search for the step's paths with the learned potential PET-MAD and D3(BJ) (107 atoms): 5,935 s on 16 vCPUs (AMD EPYC).", "r²SCAN+rVV10 relaxation in our DFT code, with the learned potential PET-MAD choosing the steps, 4 runs (102 to 107 atoms): 49 to 185 s each on 16 vCPUs (AMD EPYC, Intel Xeon).", "r²SCAN+rVV10 single point in our DFT code, with a search for lower electronic states, 9 runs (102 to 107 atoms): 159 to 1,436 s each on 16 vCPUs (AMD EPYC, AMD EPYC 9755, Intel Xeon, Intel Xeon 6975P-C).", "r²SCAN+rVV10 relaxation of a molecule in our DFT code, with the learned potential PET-MAD choosing the steps (5 atoms): 31 s on 8 vCPUs (Intel Xeon).", "r²SCAN+rVV10 single point of a molecule in our DFT code, with a search for lower electronic states, 2 runs (5 atoms): 20 to 38 s each on 8 vCPUs (AMD EPYC 9755, Intel Xeon).", "r²SCAN+rVV10 search for saddles and their ends in our DFT code, with the learned potential PET-MAD choosing the steps (107 atoms): 3,771 s on 16 vCPUs (Intel Xeon).", "r²SCAN+rVV10 search for saddles and their ends in our DFT code, with the learned potential PET-MAD choosing the steps (107 atoms): 27,430 s on 32 vCPUs (Intel Xeon).", "r²SCAN+rVV10 single point in our DFT code, with a search for lower electronic states, 7 runs (102 to 107 atoms): 139 to 943 s each on 32 vCPUs (AMD EPYC, AMD EPYC 9755, Intel Xeon).", "rev-vdW-DF2 single point of a molecule in our DFT code, with a search for lower electronic states (5 atoms): 46 s on 8 vCPUs (Intel Xeon).", "RPBE single point of a molecule in our DFT code, with a search for lower electronic states (5 atoms): 25 s on 8 vCPUs (Intel Xeon).", "HSE06-D3(BJ) single point of a molecule in our DFT code, with a search for lower electronic states (5 atoms): 46 s on 8 vCPUs (Intel Xeon).", "rev-vdW-DF2 single point in our DFT code, with a search for lower electronic states (102 atoms): 98 s on 16 vCPUs (AMD EPYC).", "RPBE single point in our DFT code, with a search for lower electronic states (102 atoms): 91 s on 16 vCPUs (AMD EPYC).", "HSE06-D3(BJ) single point in our DFT code, with a search for lower electronic states (102 atoms): 28 s on one H200.", "rev-vdW-DF2 single points on 4 structures in our DFT code, with a search for lower electronic states (107 atoms): 717 s on 32 vCPUs (AMD EPYC).", "RPBE single points on 4 structures in our DFT code, with a search for lower electronic states (107 atoms): 1,418 s on 32 vCPUs (Intel Xeon).", "HSE06-D3(BJ) single points on 4 structures in our DFT code, with a search for lower electronic states (107 atoms): 177 s on one H100.", "r²SCAN+rVV10 single points on 4 structures in our DFT code, with a search for lower electronic states (107 atoms): 1,616 s on 60 vCPUs (AMD EPYC).", "r²SCAN+rVV10 force constants by finite differences in our DFT code, 3 runs (102 to 107 atoms): 668 to 1,674 s each on 16 vCPUs (AMD EPYC).", "r²SCAN+rVV10 force constants by finite differences in our DFT code (5 atoms): 193 s on 8 vCPUs (Intel Xeon).", "r²SCAN+rVV10 force constants by finite differences in our DFT code, 2 runs (107 atoms): 5,217 to 11,318 s each on 32 vCPUs (AMD EPYC, Intel Xeon)."]}